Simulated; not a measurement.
{"formula": "LaGdPd2P2O2", "space_group": "P4mm", "property": "magnetic ground state among collinear orders", "method": {"name": "r²SCAN", "program": "dft", "known_error": "On compounds whose moments are Gd's in our tests, it told rightly whether a magnet has a net moment or is an antiferromagnet in 74 of 88, and gave a net moment to 14 of the 68 antiferromagnets. Its competing phases and elements may have used any of our builds. Put on one zero, their energies agreed within 0.13 meV per atom in nine of ten, but about one magnetic run in fifty ended in another state."}, "notes": ["The moments are spins alone, and a site's is that within a sphere whose radius is about 0.4 of its atom's shortest bond.", "r²SCAN can choose the wrong magnetic order in a metal."], "caution": "Some of these results are doubtful; see the notes after them.", "values": {"magnetic_order": "antiferromagnetic", "kind_of_order_is_decided_in_this_method": false, "net_moment_μB_per_formula_unit": 0.0, "site_moments_μB": {"Gd": [6.86, -6.86]}, "list_of_orders": [{"order": "the ground state's order (spins opposed in all of the Gd–Gd pairs at 4.11 Å and none at 8.12 Å)", "energy_meV_per_magnetic_atom": -2.8}, {"order": "spins opposed in all of the Gd–Gd pairs at 4.11 Å and all at 8.12 Å", "energy_meV_per_magnetic_atom": -2.4}, {"order": "spins opposed in half of the Gd–Gd pairs at 4.11 Å and none at 8.12 Å", "energy_meV_per_magnetic_atom": -1.4}, {"order": "spins opposed in half of the Gd–Gd pairs at 4.11 Å and all at 8.12 Å", "energy_meV_per_magnetic_atom": -1.2}, {"order": "parallel spins", "energy_meV_per_magnetic_atom": 0}]}, "structure": {"cell": {"a": 4.109, "c": 8.125}, "sites": [["La", "1a", 0, 0, 0], ["Gd", "1b", 0.5, 0.5, 0.2782], ["Pd", "2c", 0.5, 0, 0.6319], ["P", "1a", 0, 0, 0.4826], ["P", "1b", 0.5, 0.5, 0.785], ["O", "2c", 0.5, 0, 0.1484]], "relaxed_in": "r²SCAN", "starting_structure": "a calculated one from the Open Quantum Materials Database"}, "ground_state": {"method": "r²SCAN", "program": "dft", "energy_above_hull_meV_per_atom": 55}, "notes_on_the_results": {"notes": ["By their coarse meshes of k-points, the list's energies can be several meV off.", "The magnetic order is undecided, since the lowest states are too close to rank with confidence. One of them has a net moment of 7.0 μB per formula unit, and the values are for another. Spins are opposed in all of the Gd–Gd pairs at 4.11 Å and in none at 5.81 Å. The spins form alternating (110) layers, 2.9 Å apart.", "This is the lowest state found from six collinear starts. The list's distances and energies, per Gd, are from rougher runs with fewer k-points, on the structure relaxed from parallel spins. With the full k-points, and relaxed only where that promised a gain, this state lies 2.6 meV per Gd below parallel spins. Relaxing this order promised next to no gain, so its structure is the one to which the parallel start relaxed. The list leaves out further states, from −0.1 up."]}}